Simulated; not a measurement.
{"property": "adsorption energy", "adsorbate": "CO", "adsorbate_name": "carbon monoxide", "adsorbate_formula": "CO", "surface": "bare Ta(110)", "series": ["Adsorption of light diatomic gases on bare Ta(110), changing the molecule", "Adsorption of CO on the close-packed faces of bare metals, changing the metal"], "definition": "The energy of the slab with one adsorbate, less those of the relaxed clean slab and the free adsorbate, so that a negative one means binding. It has no zero-point, thermal or spin–orbit term.", "method": "Plane-wave PAW DFT, with a dipole correction and Gaussian smearing of 0.2 eV, extrapolated to none. r²SCAN+rVV10 relaxed the slabs at a cutoff of 570 eV with a shifted 3×3 mesh. rev-vdW-DF2, vdW-DF2 and RPBE each relaxed the lowest structure and its references again, with no search of its own (so a looser form may be lower in it) and with the slab scaled to its own lattice, at 510 eV (570 for vdW-DF2). The free adsorbate is in a box, at Γ with 0.01 eV of smearing. The DFT code's cutoffs are the middle of a smooth edge, and its single points have its search for lower electronic states. The slab's runs have no spin.", "slab": "The slab was cut from the bulk crystal, with 4 atomic layers. The lowest 2 are held at the bulk's places. Its cell has 64 Ta, and one adsorbate on one side, which is 0.81 per nm².", "search": "The learned potential PET-MAD with D3 and another learned potential proposed poses from 208 starts and 24 further moves. DFT took a few steps in 8 trials, and went on to relax 2. The search was for the whole molecule, and didn't look for its reactions, whose products may lie much lower. Starts were put in contact, so a barrier may lie between the gas and a structure here.", "known_errors": "Against 21 measured energies of atoms, CH₃, CO and NO on late transition metals, most at a higher coverage than ours, r²SCAN+rVV10 failed our check. It missed them by 0.55 eV on average (23% of their mean), always binding too strongly, and changes between like cases by 0.14 eV (38%). The other methods' errors in the energies were 20% in rev-vdW-DF2, 8% in vdW-DF2 and 8% in RPBE. For CO and NO alone r²SCAN+rVV10's error was 51%, and it put CO on another site on 4 of 5 metals where it is measured on top. Against the RPA on its own structures, on Cu, Ru, Mo and TiN, r²SCAN+rVV10 bound molecules more strongly by 0.42 eV on average (44%, in 38 cases), and atoms and radicals by 0.45 eV (12%, in 17). rev-vdW-DF2 did so by 21% and 13%. In 70 random cases, two searches that were at least as thorough as this one differed by over 0.05 eV in five (by up to 1.2 eV, or about 50%), and in a sixth only one of them found a minimum with the molecule whole. So a lower structure is missed in a few per cent or more. In 25 cases, 1.3 to 2 times the area moved the energy by 0.02 eV on average (1%), and 0.19 at most. On ten metallic faces two more held layers moved CO's and O's energies by 0.06 eV on average (2%), and by 0.13 at most.", "adsorption_energy_eV": {"r²SCAN+rVV10": -3.37, "rev-vdW-DF2": -2.9, "vdW-DF2": -2.09, "RPBE": -2.33}, "agreement": "The 4 functionals agree on the sign. They span 1.28 eV, or 38% of r²SCAN+rVV10's value.", "log10_of_the_desorption_rate_per_s": {"about": "Only an estimate, which takes the binding energy for the barrier. Its prefactor of 1e15 per second is assumed, and could be off by two or three powers of ten. Each 0.1 eV of error in the energy is about another, and r²SCAN+rVV10 mostly binds too strongly, so the true rate is probably higher, and may lie outside the range. A reaction may come first.", "150 °C": {"r²SCAN+rVV10": -25, "range_over_the_functionals": [-25, -10]}, "300 °C": {"r²SCAN+rVV10": -15, "range_over_the_functionals": [-15, -3]}}, "in_r²SCAN+rVV10": {"geometry": {"about": "A bond here is a distance within 0.4 Å of the sum of two covalent radii, or 0.3 Å with H.", "binding": "Its C is bonded to 3 Ta of the surface; its O is bonded to 3 Ta of the surface.", "bonds_to_the_surface": {"adsorbate C to surface Ta": {"ang": [2.02, 2.2, 2.2], "bond_index_ICOBI": [0.99, 0.49, 0.49]}, "adsorbate O to surface Ta": {"ang": [2.22, 2.28, 2.28], "bond_index_ICOBI": [0.33, 0.26, 0.26]}}, "height_of_its_lowest_C_over_the_outermost_Ta_ang": 1.23, "its_most_changed_bonds_free_and_adsorbed_ang": {"C–O": [[1.126, 1.356]]}, "largest_move_in_the_slab_but_for_H_ang": {"Ta": 0.16}, "shortest_distance_to_its_periodic_images_ang": 10.34}, "parts_of_the_energy_eV": {"straining_the_slab": 0.2, "straining_the_adsorbate": 1.94, "joining_the_two_in_those_shapes": -5.51}, "rVV10's_term_within_the_whole_eV": -0.2, "bader_charges_e": {"net_on_the_adsorbate's_atoms": -1.69, "at_its_closest_bonds_before_and_after": {"adsorbate C": [1.21, -0.45], "adsorbate O": [-1.21, -1.23], "surface Ta": [-0.13, 0.5]}}, "dipole_of_the_free_adsorbate_debye": 0.18, "work_function_clean_and_covered_eV": [4.98, 4.94], "d_band_centre_of_the_clean_site_from_the_fermi_level_eV": {"Ta": 1.24}, "vibrations": {"about": "Harmonic and unscaled. The slab is fixed. Modes against the surface are rough, and those under 100 cm⁻¹ aren't listed.", "free_per_cm": [2196], "adsorbed_per_cm": [1098, 525, 495, 411, 301, 271], "change_of_zero_point_energy_on_adsorption_eV": 0.06}, "other_relaxed_structures": [{"binding": "Its C is bonded to 5 Ta of the surface; its O is bonded to 2 Ta of the surface.", "closest_bonds": ["adsorbate C to surface Ta, 2.08 Å", "adsorbate O to surface Ta, 2.07 Å"], "energy_from_the_same_zero_eV": -3.11}], "structure": {"about": "In Å, from the slab's nearest atom, with z along the outward normal.", "cell_ang": [[11.41, 0.0, 0.0], [-3.803, 10.757, 0.0], [0.0, 0.0, 24.0]], "adsorbate": ["C -1.38 0.97 1.11", "O -2.47 1.75 1.29"], "nearest_atoms_of_the_slab": ["Ta 0.00 0.00 0.00", "Ta -2.93 0.00 -0.10", "Ta -0.98 2.77 -0.10", "Ta -3.90 2.75 -0.09", "Ta -1.96 1.38 -2.38", "Ta -1.92 -2.67 -0.15", "Ta 1.88 2.70 -0.15", "Ta -2.00 5.44 -0.15", "Ta -5.80 0.07 -0.15", "Ta 0.90 1.38 -2.36"]}}, "as_the_other_functionals_relaxed_it": {"rev-vdW-DF2": {"lattice_longer_by_percent": 0.2, "bond_from_its_C_to_Ta_ang": 2.03}, "vdW-DF2": {"lattice_longer_by_percent": 2.7, "bond_from_its_C_to_Ta_ang": 2.06}, "RPBE": {"lattice_longer_by_percent": 1.4, "bond_from_its_C_to_Ta_ang": 2.03}}, "orbital_levels_from_the_vacuum_eV": {"about": "An empty level within 1.2 eV of the vacuum is left out.", "r²SCAN+rVV10": {"free_adsorbate": {"highest_filled": -9.43, "lowest_empty": -1.61}}}, "runs_below": "They are those on the slab with its adsorbate, and any that ran out of memory. The references' had like inputs, and are left out with their warnings. The first steps were stopped after six on purpose, which the DFT code can call a failure.", "run_times": ["relaxations with a learned potential, and not DFT (66 atoms): 11 s on one shared H100.", "search for poses with the learned potential PET-MAD-S 1.6.0 and D3 (66 atoms): 208 s on 16 vCPUs (Intel Xeon).", "run in the DFT code that needed more memory, 9 runs: 252 to 958 s each on 8 vCPUs (AMD EPYC).", "r²SCAN+rVV10 first steps from several poses in the DFT code, 2 runs (66 atoms): 1,868 to 2,143 s each on 16 vCPUs (AMD EPYC, Intel Xeon).", "r²SCAN+rVV10 forces at displaced structures, for vibrations, in the DFT code (66 atoms): 1,583 s on 16 vCPUs (AMD EPYC).", "r²SCAN+rVV10 single point (66 atoms): 992 s on 16 vCPUs (AMD EPYC).", "r²SCAN+rVV10 single point (66 atoms): 1,140 s on 8 vCPUs (AMD EPYC).", "rev-vdW-DF2 relaxation (66 atoms): 512 s on 8 vCPUs (AMD EPYC).", "rev-vdW-DF2 single point (66 atoms): 212 s on 8 vCPUs (AMD EPYC).", "vdW-DF2 relaxation (66 atoms): 478 s on 16 vCPUs (AMD EPYC).", "vdW-DF2 single point (66 atoms): 321 s on 8 vCPUs (AMD EPYC).", "RPBE relaxation (66 atoms): 536 s on 8 vCPUs (AMD EPYC).", "RPBE single point (66 atoms): 217 s on 8 vCPUs (AMD EPYC)."]}